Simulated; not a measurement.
{"formula": "TlBi2", "space_group": "P6/mmm", "property": "surface energy and work function", "of": {"face": "(0 0 0 1)", "termination": "half a plane of Tl, with 2 Bi at 1.68 Å beneath it as cut"}, "method": {"name": "r²SCAN+rVV10 on a slab", "program": "dft", "known_error": "In our r²SCAN tests, work functions were 0.2 eV too low on average and up to 0.7 (37 faces of 16 crystals), and five elements' mean surface energies within 21% of measurement; compounds' are untested."}, "notes": ["The surface stress is rough: in our test on one face of a metal, it went from 0.8 to 1.9 N/m with the mesh and the thickness.", "The cut leaves half of one plane on each side, and a face that ends in a whole plane can have very different values.", "The cut breaks 21.6 Tl–Bi (3.68 Å), 7.2 Bi–Bi (3.37 Å) and 3.6 Tl–Tl (3.37 Å) bonds per nm², for the two new faces together.", "The slab is bare and stoichiometric. A learned potential (PET-OMat) chose its cut and starting positions, from which r²SCAN+rVV10 relaxed it. A reconstruction may have been missed, and no other thickness was tried.", "The values leave out spin–orbit coupling."], "structure": {"cell": {"a": 5.666, "c": 3.369}, "sites": [["Tl", "1a", 0, 0, 0], ["Bi", "2d", "1/3", "2/3", 0.5]], "relaxed_in": "r²SCAN+rVV10", "starting_structure": "a calculated one from the Materials Project", "slab": {"atoms": 30, "thickness_A": 16.8, "surface_cell": {"a": 5.67, "b": 9.81, "gamma": 90.0}}}, "values": {"surface_energy_J_per_m2": 0.48, "work_function_eV": 3.6, "tensile_surface_stress_averaged_over_directions_N_per_m": -0.1, "outer_atoms_move_out_from_slab_middle_A": {"Tl": -0.28}}, "ground_state": {"method": "r²SCAN+rVV10", "program": "dft", "energy_above_hull_meV_per_atom": 18, "magnetic_order": "none"}, "notes_on_the_results": {"notes": ["Another cut of this face gives 0.48 J/m², as the mean of its two sides."]}, "run_times": {"this_property": ["The learned potential PET-OMat, first guess at the structure, which DFT may not use (3 atoms): 7 s on 4 vCPUs (AMD EPYC).", "The learned potential PET-OMat, screening and relaxations of candidate slabs, 4 runs (at most 112 atoms): from 29 s (1 face) to 2.1 min (11 faces) on 16 vCPUs (AMD EPYC), summing to 3.6 min.", "r²SCAN+rVV10 relaxation in a fixed cell, 5 runs (cell with vacuum): from 14 s (15 atoms, 49 k-points, 4 steps) to 62 s (30 atoms, 28 k-points, 7 steps) on 16 vCPUs (AMD EPYC), summing to 2.6 min.", "r²SCAN+rVV10 single point, 7 runs: from 12 s (15 atoms, 100 k-points, cell with vacuum) to 44 s (30 atoms, 60 k-points, cell with vacuum) on 16 vCPUs, summing to 2.4 min.", "r²SCAN+rVV10 single point, 3 runs (3 atoms): from 11 s (2,000 k-points) to 39 s (2,400 k-points) on 4 vCPUs (Intel Xeon), summing to 83 s.", "Together these used 2.4 vCPU-hours.", "These runs were for 5 cuts of its faces together."]}}